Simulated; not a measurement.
{"formula": "C26H28Cl2CuN4O8", "space_group": "P-1", "property": "magnetic ground state among collinear orders", "method": {"name": "r²SCAN+rVV10", "program": "dft", "known_error": "On insulators without a U in our tests, it told rightly whether a magnet has a net moment or is an antiferromagnet in 124 of 135, missed measured ordered moments by 0.4 μB on average, and gave an order to 9 of 22 that really have none. Its competing phases and elements may have used any of our builds. Put on one zero, their energies agreed within 0.13 meV per atom in nine of ten, but about one magnetic run in fifty ended in another state."}, "notes": ["The moments are spins alone, and a site's is that within a sphere whose radius is about 0.4 of its atom's shortest bond.", "A label such as O3 counts that element's sites, in the structure's order.", "r²SCAN binds monovalent Cu in oxides too weakly against divalent Cu and the metal, by about 0.1 eV for each Cu atom in our test against measurement. So it makes Cu₂O unstable against CuO and Cu, though the real one is stable. r²SCAN binds monovalent Cu in halides too weakly against divalent Cu and the metal, by 0.3 to 0.5 eV for each Cu atom in our tests against measurement. So it makes the real CuCl, CuBr and CuI unstable, and halides with less Cu too stable.", "Without a U, the gap in r²SCAN+rVV10 of a compound with moments on an open d shell can be several times too narrow."], "caution": "Some of these results are doubtful; see the notes after them.", "values": {"magnetic_order": "ferromagnetic", "kind_of_order_is_decided_in_this_method": false, "net_moment_μB_per_formula_unit": 1.0, "magnetisation_T": 0.018, "site_moments_μB": {"Cu": 0.62, "O3": 0.06, "Cl": 0.08}, "list_of_orders": [{"order": "spins opposed in none of the Cu–Cu pairs at 6.97 Å, all at 8.85 Å and all at 11.02 Å", "energy_meV_per_magnetic_atom": -0.4}, {"order": "spins opposed in none of the Cu–Cu pairs at 6.97 Å, all at 8.85 Å and none at 11.02 Å", "energy_meV_per_magnetic_atom": -0.4}, {"order": "spins opposed in all of the Cu–Cu pairs at 6.97 Å, all at 8.85 Å and all at 11.02 Å", "energy_meV_per_magnetic_atom": -0.4}, {"order": "spins opposed in all of the Cu–Cu pairs at 6.97 Å, all at 8.85 Å and none at 11.02 Å", "energy_meV_per_magnetic_atom": -0.3}, {"order": "parallel spins", "energy_meV_per_magnetic_atom": 0}]}, "structure": {"cell": {"a": 6.968, "b": 8.849, "c": 11.016, "alpha": 106.29, "beta": 94.05, "gamma": 102.26}, "sites": [["N", "2i", 0.2726, 0.9258, 0.6808], ["N", "2i", 0.443, 0.1708, 0.7893], ["H", "2i", 0.0115, 0.7435, 0.6449], ["H", "2i", 0.1252, 0.3392, 0.808], ["H", "2i", 0.1994, 0.6931, 0.5539], ["H", "2i", 0.1336, 0.8539, 0.4131], ["H", "2i", 0.1462, 0.5525, 0.0441], ["H", "2i", 0.2, 0.6388, 0.2102], ["H", "2i", 0.2138, 0.0737, 0.3101], ["H", "2i", 0.2165, 0.7479, 0.8433], ["H", "2i", 0.3772, 0.9879, 0.8811], ["H", "2i", 0.4028, 0.692, 0.7544], ["H", "2i", 0.4064, 0.3453, 0.4304], ["H", "2i", 0.4697, 0.7224, 0.0166], ["H", "2i", 0.4644, 0.5845, 0.3377], ["H", "2i", 0.4962, 0.5874, 0.1049], ["Cu", "1a", 0, 0, 0], ["C", "2i", 0.1352, 0.5102, 0.727], ["C", "2i", 0.1251, 0.7966, 0.1091], ["C", "2i", 0.1709, 0.7539, 0.6491], ["C", "2i", 0.2206, 0.9747, 0.4664], ["C", "2i", 0.2232, 0.6629, 0.1199], ["C", "2i", 0.2428, 0.683, 0.7481], ["C", "2i", 0.2663, 0.0975, 0.4102], ["C", "2i", 0.2899, 0.0162, 0.5958], ["C", "2i", 0.3651, 0.0225, 0.795], ["C", "2i", 0.3775, 0.2542, 0.4797], ["C", "2i", 0.4001, 0.1727, 0.6651], ["C", "2i", 0.4408, 0.6935, 0.1044], ["C", "2i", 0.4482, 0.2952, 0.6084], ["O", "2i", -0.0201, 0.8172, 0.1672], ["O", "2i", 0.001, 0.5673, 0.3575], ["O", "2i", 0.1918, 0.8807, 0.0378], ["O", "2i", 0.2054, 0.4536, 0.8157], ["Cl", "2i", 0.2029, 0.2356, 0.1317]], "relaxed_in": "r²SCAN+rVV10", "starting_structure": "a measured one from the Crystallography Open Database"}, "ground_state": {"method": "r²SCAN+rVV10", "program": "dft", "energy_above_hull_meV_per_atom": 183}, "notes_on_the_results": {"notes": ["By their coarse meshes of k-points, the list's energies can be several meV off.", "The lowest orders that were compared lie within 1 meV per magnetic atom of each other, so in this method the crystal would order only below about 10 K, if at all, unless other pairs of spins couple more strongly.", "Its volume ends 6% smaller than in the measured structure from which it began. The calculation leaves out thermal and zero-point expansion.", "The magnetic order is undecided, since the lowest states are too close to rank with confidence. One of them has opposed spins and no net moment, and the values are for another.", "No state is clearly lower than this one, of those found from nine collinear starts. The list's distances and energies, per Cu, are from rougher runs with fewer k-points, on the structure relaxed from parallel spins. With the full k-points, and relaxed only where that promised a gain, the best other state lies 0.3 meV per Cu lower. That is so slight that parallel spins are shown by convention. The gap depends on the order: in r²SCAN+rVV10 and on the same k-points, another state, with opposed spins and no net moment, has a gap that is 0.08 eV wider. The list leaves out further states, from 0.0 up."]}}